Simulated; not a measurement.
{"formula": "Hf6Zn5In", "space_group": "Immm", "property": "plasma frequency and Fermi velocity", "method": {"name": "r²SCAN", "program": "The DFT code and BoltzTraP2 26.3.1", "known_error": "In our tests on 28 metals, its plasma frequencies missed the measured ones by 13% in the median and were mostly too high, most of all in the magnets Fe and FeSn, at 1.7 and 2.6 times the measured."}, "notes": ["BoltzTraP2 interpolated the bands from 8183 irreducible k-points. The sums over the Fermi surface are at 300 K, without spin–orbit coupling. The plasma frequency is Drude's, unscreened. All electrons are taken to have one mean free path λ, which isn't calculated. Correlations that make electrons heavier are left out."], "values": {"plasma_frequency_eV": 3.08, "rms_fermi_velocity_1e5_m_per_s": 3.63, "resistivity_times_mean_free_path_1e-16_ohm_m2": 19.8, "lowest_plasma_frequency_eV": 2.88, "highest_plasma_frequency_eV": 3.38, "resistivity_times_mean_free_path_along_best_axis_1e-16_ohm_m2": 15.6, "resistivity_times_mean_free_path_along_worst_axis_1e-16_ohm_m2": 23.4}, "structure": {"cell": {"a": 4.409, "b": 7.545, "c": 13.229}, "sites": [["Hf", "4g", 0, 0.2337, 0], ["Hf", "8l", 0, 0.2584, 0.3312], ["Zn", "2b", 0, 0.5, 0.5], ["Zn", "4i", 0, 0, 0.1731], ["Zn", "4j", 0.5, 0, 0.3367], ["In", "2c", 0.5, 0.5, 0]], "relaxed_in": "r²SCAN", "starting_structure": "a calculated one from the Alexandria database"}, "ground_state": {"method": "r²SCAN", "program": "dft", "energy_above_hull_meV_per_atom": 53, "magnetic_order": "none"}, "notes_on_the_results": {"notes": ["The plasma frequency is 3.38 eV along a, 2.97 along b and 2.88 along c, with a root mean square of 3.08. On their own k-mesh, these sums have 0.51 states per eV and atom at the Fermi level.", "The resistivity times λ is 15.6 × 10⁻¹⁶ Ω m² along a, 22.7 along c and 23.4 along b, with a harmonic mean of 19.8."]}, "run_times": {"this_property": ["r²SCAN single point with band energies, 16 runs (12 atoms, 243 k-points): from 7 s (bands at 64 k-points) to 2.2 min (bands at 1,556 k-points) on 16 vCPUs, summing to 20 min.", "BoltzTraP2, band interpolation and Boltzmann transport, 5 runs (12 atoms, 9 bands): from 3 s (64 irreducible k-points) to 63 s (3,112 irreducible k-points) on 4 vCPUs (AMD EPYC), summing to 83 s.", "BoltzTraP2, band interpolation and Boltzmann transport (12 atoms, 9 bands, 8,183 irreducible k-points): 3.2 min on 32 vCPUs (AMD EPYC).", "Together these used 7.1 vCPU-hours."]}}